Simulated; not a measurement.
{"series": "Ions by the loss of NH3 from MCl3(NH3), in the gas", "what_changes": "the central atom, M", "about": "These values are gathered from the members' own records, and the series may have further members that aren't given here. A pair of members is compared in the methods that have both. The methods disagree on it if two put it in opposite orders, each by more than any stated margin, and it's otherwise too close to tell if one is within that margin. Signs are counted likewise. A percentage is null where the mean size is within the margin. Agreement between methods doesn't show that they're right.", "quantities": [{"quantity": "the threshold at 0 K of dissociative ionisation, in eV", "methods_and_checks": ["A threshold is the least energy that an electron has to bring for the parts at rest, with no barrier or resonance calculated, and a negative one means that the step gives out energy. Single points in PySCF, in a triple-zeta basis with diffuse functions (quadruple zeta for CCSD(T)), on ωB97X-D3(BJ) structures, with a shared spin–orbit shift and, unless the value is vertical, zero-point energy. A member may never have been made. Each ion has the lowest form that any start reached. Other isomers weren't searched for, and may lie lower. The check that follows covers only the members that are marked as within it. On 16 measured thresholds of dissociative ionisation (of halomethanes, three hydrides and three carbonyls), ωB97M-V is off by a mean of 0.25 eV (2.1%), which passes the limit of 3% that was set beforehand, as do its trends."], "members": [{"member": "e⁻ + ScCl3(NH3) → ScCl3⁺ + NH3 + 2 e⁻", "ωB97M-V": 12.49, "PBE0-D3(BJ)": 12.29, "r²SCAN-D4": 12.2, "B2GP-PLYP-D3(BJ)": 12.57, "CCSD(T)": 12.71}, {"member": "e⁻ + YCl3(NH3) → YCl3⁺ + NH3 + 2 e⁻", "ωB97M-V": 12.07, "PBE0-D3(BJ)": 11.86, "r²SCAN-D4": 11.78, "B2GP-PLYP-D3(BJ)": 12.12, "CCSD(T)": 12.21}, {"member": "e⁻ + LaCl3(NH3) → LaCl3⁺ + NH3 + 2 e⁻", "ωB97M-V": 11.36, "PBE0-D3(BJ)": 11.17, "r²SCAN-D4": 11.07, "B2GP-PLYP-D3(BJ)": 11.4, "CCSD(T)": 11.43}, {"member": "e⁻ + TiCl3(NH3) → TiCl3⁺ + NH3 + 2 e⁻", "note": "CCSD(T) is unsure, since its triples move it by 0.77 eV for this value.", "ωB97M-V": 10.46, "PBE0-D3(BJ)": 10.25, "r²SCAN-D4": 9.83, "B2GP-PLYP-D3(BJ)": 10.03, "CCSD(T)": 10.16}, {"member": "e⁻ + HfCl3(NH3) → HfCl3⁺ + NH3 + 2 e⁻", "ωB97M-V": 8.8, "PBE0-D3(BJ)": 8.76, "r²SCAN-D4": 8.78, "B2GP-PLYP-D3(BJ)": 8.77, "CCSD(T)": 8.8}, {"member": "e⁻ + BCl3(NH3) → BCl3⁺ + NH3 + 2 e⁻", "ωB97M-V": 12.4, "PBE0-D3(BJ)": 12.27, "r²SCAN-D4": 12.09, "B2GP-PLYP-D3(BJ)": 12.37, "CCSD(T)": 12.54}, {"member": "e⁻ + AlCl3(NH3) → AlCl3⁺ + NH3 + 2 e⁻", "ωB97M-V": 12.95, "PBE0-D3(BJ)": 12.8, "r²SCAN-D4": 12.72, "B2GP-PLYP-D3(BJ)": 12.97, "CCSD(T)": 13.11}, {"member": "e⁻ + InCl3(NH3) → InCl3⁺ + NH3 + 2 e⁻", "ωB97M-V": 12.25, "PBE0-D3(BJ)": 12.05, "r²SCAN-D4": 12.02, "B2GP-PLYP-D3(BJ)": 12.24, "CCSD(T)": 12.35}, {"member": "e⁻ + SiCl3(NH3) → SiCl3⁺ + NH3 + 2 e⁻", "ωB97M-V": 8.09, "PBE0-D3(BJ)": 8.31, "r²SCAN-D4": 8.33, "B2GP-PLYP-D3(BJ)": 8.12, "CCSD(T)": 8.09}], "agreement": {"margin": 0.05, "all methods": {"on_each_member's_sign": {"agree": 9, "disagree": 0}, "on_each_pair's_order": {"agree": 35, "disagree": 0, "too_close_to_tell": 1}}, "PBE0-D3(BJ) against ωB97M-V": {"on_each_member's_sign": {"agree": 9, "disagree": 0}, "on_each_pair's_order": {"agree": 35, "disagree": 0, "too_close_to_tell": 1}, "mean_difference": -0.123, "mean_absolute_difference_as_percent_of_the_mean_size": 1.5, "mean_absolute_difference_in_changes_between_members_as_percent_of_their_mean_size": 6.9}, "r²SCAN-D4 against ωB97M-V": {"on_each_member's_sign": {"agree": 9, "disagree": 0}, "on_each_pair's_order": {"agree": 36, "disagree": 0}, "mean_difference": -0.228, "mean_absolute_difference_as_percent_of_the_mean_size": 2.5, "mean_absolute_difference_in_changes_between_members_as_percent_of_their_mean_size": 12.8}, "B2GP-PLYP-D3(BJ) against ωB97M-V": {"on_each_member's_sign": {"agree": 9, "disagree": 0}, "on_each_pair's_order": {"agree": 36, "disagree": 0}, "mean_difference": -0.0311, "mean_absolute_difference_as_percent_of_the_mean_size": 0.7, "mean_absolute_difference_in_changes_between_members_as_percent_of_their_mean_size": 7.0}, "CCSD(T) against ωB97M-V": {"on_each_member's_sign": {"agree": 9, "disagree": 0}, "on_each_pair's_order": {"agree": 36, "disagree": 0}, "mean_difference": 0.0589, "mean_absolute_difference_as_percent_of_the_mean_size": 1.1, "mean_absolute_difference_in_changes_between_members_as_percent_of_their_mean_size": 8.2}}}, {"quantity": "the threshold at 0 K of dissociative attachment, with the electron on what remains, in eV", "methods_and_checks": ["A threshold is the least energy that an electron has to bring for the parts at rest, with no barrier or resonance calculated, and a negative one means that the step gives out energy. Single points in PySCF, in a triple-zeta basis with diffuse functions (quadruple zeta for CCSD(T)), on ωB97X-D3(BJ) structures, with a shared spin–orbit shift and, unless the value is vertical, zero-point energy. A member may never have been made. Each ion has the lowest form that any start reached. Other isomers weren't searched for, and may lie lower. Thresholds of attachment aren't checked against measurements."], "members": [{"member": "e⁻ + ScCl3(NH3) → ScCl3⁻ + NH3", "ωB97M-V": -0.36, "PBE0-D3(BJ)": -0.3, "r²SCAN-D4": -0.28, "B2GP-PLYP-D3(BJ)": -0.16, "CCSD(T)": -0.1}, {"member": "e⁻ + YCl3(NH3) → YCl3⁻ + NH3", "ωB97M-V": 0.02, "PBE0-D3(BJ)": -0.08, "r²SCAN-D4": -0.13, "B2GP-PLYP-D3(BJ)": -0.01, "CCSD(T)": -0.06}, {"member": "e⁻ + LaCl3(NH3) → LaCl3⁻ + NH3", "ωB97M-V": -0.12, "PBE0-D3(BJ)": -0.23, "r²SCAN-D4": -0.29, "B2GP-PLYP-D3(BJ)": -0.18, "CCSD(T)": -0.26}, {"member": "e⁻ + TiCl3(NH3) → TiCl3⁻ + NH3", "ωB97M-V": -0.89, "PBE0-D3(BJ)": -0.77, "r²SCAN-D4": -0.67, "B2GP-PLYP-D3(BJ)": -0.72, "CCSD(T)": -0.66}, {"member": "e⁻ + HfCl3(NH3) → HfCl3⁻ + NH3", "ωB97M-V": -0.31, "PBE0-D3(BJ)": -0.18, "r²SCAN-D4": -0.1, "B2GP-PLYP-D3(BJ)": -0.31, "CCSD(T)": -0.45}, {"member": "e⁻ + BCl3(NH3) → BCl3⁻ + NH3", "ωB97M-V": 0.58, "PBE0-D3(BJ)": 0.45, "r²SCAN-D4": 0.3, "B2GP-PLYP-D3(BJ)": 0.5, "CCSD(T)": 0.49}, {"member": "e⁻ + AlCl3(NH3) → AlCl3⁻ + NH3", "ωB97M-V": 0.33, "PBE0-D3(BJ)": 0.15, "r²SCAN-D4": 0.13, "B2GP-PLYP-D3(BJ)": 0.26, "CCSD(T)": 0.25}, {"member": "e⁻ + InCl3(NH3) → InCl3⁻ + NH3", "ωB97M-V": -1.19, "PBE0-D3(BJ)": -1.22, "r²SCAN-D4": -1.29, "B2GP-PLYP-D3(BJ)": -1.18, "CCSD(T)": -1.17}, {"member": "e⁻ + SiCl3(NH3) → SiCl3⁻ + NH3", "ωB97M-V": -2.69, "PBE0-D3(BJ)": -2.44, "r²SCAN-D4": -2.34, "B2GP-PLYP-D3(BJ)": -2.56, "CCSD(T)": -2.65}], "agreement": {"margin": 0.05, "all methods": {"on_each_member's_sign": {"agree": 8, "disagree": 0, "too_close_to_tell": 1}, "on_each_pair's_order": {"agree": 31, "disagree": 3, "too_close_to_tell": 2}}, "PBE0-D3(BJ) against ωB97M-V": {"on_each_member's_sign": {"agree": 8, "disagree": 0, "too_close_to_tell": 1}, "on_each_pair's_order": {"agree": 34, "disagree": 0, "too_close_to_tell": 2}, "mean_difference": 0.00111, "mean_absolute_difference_as_percent_of_the_mean_size": 17.1, "mean_absolute_difference_in_changes_between_members_as_percent_of_their_mean_size": 15.8}, "r²SCAN-D4 against ωB97M-V": {"on_each_member's_sign": {"agree": 8, "disagree": 0, "too_close_to_tell": 1}, "on_each_pair's_order": {"agree": 32, "disagree": 1, "too_close_to_tell": 3}, "mean_difference": -0.00444, "mean_absolute_difference_as_percent_of_the_mean_size": 27.1, "mean_absolute_difference_in_changes_between_members_as_percent_of_their_mean_size": 24.2}, "B2GP-PLYP-D3(BJ) against ωB97M-V": {"on_each_member's_sign": {"agree": 8, "disagree": 0, "too_close_to_tell": 1}, "on_each_pair's_order": {"agree": 34, "disagree": 0, "too_close_to_tell": 2}, "mean_difference": 0.03, "mean_absolute_difference_as_percent_of_the_mean_size": 11.6, "mean_absolute_difference_in_changes_between_members_as_percent_of_their_mean_size": 11.5}, "CCSD(T) against ωB97M-V": {"on_each_member's_sign": {"agree": 8, "disagree": 0, "too_close_to_tell": 1}, "on_each_pair's_order": {"agree": 33, "disagree": 1, "too_close_to_tell": 2}, "mean_difference": 0.00222, "mean_absolute_difference_as_percent_of_the_mean_size": 16.6, "mean_absolute_difference_in_changes_between_members_as_percent_of_their_mean_size": 15.6}}}]}